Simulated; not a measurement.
{"formula": "Pr3Ni", "space_group": "Pnma", "property": "relaxed structure and formation energy", "method": {"name": "r²SCAN", "program": "our DFT code", "known_error": "On compounds of trivalent lanthanides with 4f in the core in our tests, it missed measured volumes by 1.5% and five formation enthalpies by 0.1 eV per atom on average. Its competing phases and elements may have used one too. Put on one zero, their energies agreed within 0.13 meV per atom in nine of ten, but about one magnetic run in fifty ended in another state."}, "notes": ["A learned potential took the relaxation's first steps, and DFT finished it. No distortion of lower symmetry was looked for, except any that an order of spins or orbitals brings, so the crystal may be unstable against one.", "The hull is built from a list of measured and predicted phases of these elements, in the same method. Most of those were relaxed by a learned potential and then loosely by DFT, which in a few left the potential's cell as it was.", "The states at the Fermi level are averaged over about 0.1 eV.", "A label such as Pr1 counts that element's sites, in the structure's order.", "The formation energy is relative to double hcp Pr and ferromagnetic fcc Ni.", "Our list of phases has no other structure of this formula, so none was compared.", "Pr is calculated as trivalent, with its 4f electrons held in the core, so their moment and levels are left out. Its PAW file is pslibrary's, regenerated with an added f projector that was set by agreement with VASP.", "Holding 4f in the core leaves false steps in formation energy from one lanthanide to the next. The energy above the hull mostly cancels these steps. A frozen 4f shell overstates the lanthanides' contraction. In our r²SCAN tests against measured cells, insulators' volumes were typically 2% too large with Pr or Nd and 1 to 2% too small with Dy to Tm, against 0.5% too large with Y, La or Lu."], "caution": "Some of these results are doubtful; see the notes after them.", "values": {"formation_energy_eV_per_atom": -0.136, "energy_above_hull_meV_per_atom": 0, "band_gap_eV": 0.0, "states_at_fermi_level_per_eV_per_atom": 0.93, "unenhanced_sommerfeld_coefficient_mJ_per_K2_per_mol_of_atoms": 2.19, "density_g_per_cm3": 6.75, "volume_Å3_per_atom": 29.6, "magnetic_order_without_4f_moments": "ferromagnetic", "kind_of_order_is_decided_in_this_method": false, "net_moment_without_4f_moments_μB_per_formula_unit": 0.2, "dimensions_of_bonding": 3, "is_polar": false, "nearest_neighbours_Å": {"Pr–Ni": 2.83}, "neighbours": {"Pr1": "2 Ni at 2.84 and 2.97 Å (140° apart) and 10 Pr at 3.72 to 3.84 Å", "Pr2": "3 Ni (1 at 2.83, 1 at 2.93 and 1 at 3.63 Å, the nearest two 96° apart) and 10 Pr at 3.65 to 3.84 Å", "Ni": "8 Pr (6 at 2.83 to 2.97 and 2 at 3.63 Å)"}, "lowest_mixture_of_other_formulas": [{"formula": "Pr5Ni2", "space_group": "C2/c", "share_of_atoms": 0.875, "formation_energy_eV_per_atom": -0.151, "structure_is_by_analogy": true}, {"formula": "Pr", "share_of_atoms": 0.125}], "energy_above_that_mixture_meV_per_atom": -4}, "structure": {"cell": {"a": 7.067, "b": 10.141, "c": 6.609}, "sites": [["Pr", "4c", 0.0351, 0.25, 0.1454], ["Pr", "8d", 0.1714, 0.0683, 0.6778], ["Ni", "4c", 0.3856, 0.25, 0.935]], "relaxed_in": "r²SCAN", "before_relaxation": {"source": "a calculated one from the Materials Project", "space_group": "Pnma", "cell": {"a": 7.041, "b": 10.072, "c": 6.615}, "sites": [["Pr", "4c", 0.0351, 0.25, 0.1442], ["Pr", "8d", 0.1712, 0.0671, 0.6765], ["Ni", "4c", 0.3852, 0.25, 0.9333]]}}, "notes_on_the_results": {"notes": ["Its only moments lie outside the 4f shells of Pr. The real crystal's order would be set by the 4f moments, which are left out.", "The relaxed crystal is itself among the listed phases, one from the Materials Project, and the Materials Project or the COD lists a sample in its space group.", "The magnetic order is undecided, since a rougher run with opposed spins, which are slight within the atomic spheres, ended near or below parallel spins and wasn't followed up. DFT often gives a metal weak moments, outside its 4f shells, that the real one lacks, so this one's may not be real."]}, "run_times": {"relaxation_and_ground_state": ["The learned potential PET-OMat, first guess at the structure, which DFT may not use (16 atoms): 8 s on 4 vCPUs (AMD EPYC).", "Our DFT code, r²SCAN single point, 3 runs (16 atoms): from 28 s (96 k-points, light settings) to 4.6 min (200 k-points, spin-polarised) on 4 vCPUs, summing to 6.1 min.", "Our DFT code, r²SCAN single point, 9 runs (16 atoms, 96 k-points, spin-polarised, light settings): 30 to 73 s each on 16 vCPUs (AMD EPYC), summing to 6.8 min.", "Our DFT code, r²SCAN relaxation (16 atoms, 90 k-points, spin-polarised, 7 steps): 7 s on one H100 GPU.", "Our DFT code, r²SCAN single point with band energies (16 atoms, 200 k-points, bands at 116 k-points, spin-polarised): 6 s on one H100 GPU.", "Together these used 2.2 vCPU-hours and 12 s of an H100."]}}